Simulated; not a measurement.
{"formula": "Zr2FeNiIr2Al2", "space_group": "P-4m2", "property": "magnetocrystalline anisotropy and orbital moments", "method": {"name": "r²SCAN with spin–orbit coupling, in the projected form, by second variation, summed by tetrahedra", "program": "dft", "known_error": "On 20 ferromagnetic metals in our tests, given their measured structures and orders, it had the measured easy direction for 16 and the anisotropy constant within a factor of two for 10, but another order can reverse its sign. r²SCAN has no unique form for spins that can tilt. On 60 random magnets with small cells, in the DFT code but with smearing, older PAW data and coarser k-meshes, the spin–orbit part in its multicollinear form, which we trust less, differed from the projected form's by a median of 21%, and had the other sign for 6. In the projected form, second variation came within 10% of self-consistent runs for 56 of the 58 of those that had both."}, "notes": ["With so heavy an element, second variation can be a third off a self-consistent result.", "The anisotropy is for 0 K, and includes the dipolar energy. We haven't tested the orbital moments against measurements.", "The remaining notes are on the crystal's structure and ground state.", "r²SCAN puts the magnetic metals Cr, Fe and Co too low in energy beside many of their compounds, so one that has been made can seem unstable, most of all where that element is among its competing phases.", "r²SCAN can give a metal moments that are too large, or that the real one lacks, and can choose the wrong order."], "structure": {"cell": {"a": 4.424, "c": 6.171}, "sites": [["Zr", "2g", 0, 0.5, 0.25], ["Fe", "1a", 0, 0, 0], ["Ni", "1c", 0.5, 0.5, 0.5], ["Ir", "1b", 0.5, 0.5, 0], ["Ir", "1d", 0, 0, 0.5], ["Al", "2g", 0, 0.5, 0.7536]], "relaxed_in": "r²SCAN", "starting_structure": "a calculated one from the Open Quantum Materials Database"}, "values": {"anisotropy_constant_MJ_per_m3": 1.81, "anisotropy_energy_meV_per_magnetic_atom": 1.4, "easy_axis": "c", "direction_is_clear_of_the_k_point_error": true, "orbital_moments_μB": {"spins along c": {"Fe": 0.043}, "spins along a": {"Fe": 0.044}}}, "ground_state": {"method": "r²SCAN", "program": "dft", "energy_above_hull_meV_per_atom": 67, "magnetic_order": "antiferromagnetic"}, "notes_on_the_results": {"notes": ["In the calculated order, spins are opposed in all of the Fe–Fe pairs at 4.42 Å and in all at 6.17 Å. The real crystal's pattern can be another.", "Spin–orbit coupling is added to the collinear state by second variation. In r²SCAN the spin moments within atomic spheres are Fe ±1.96 μB.", "The easy axis is c. Spins at right angles to it, along a, cost 1.37 meV per magnetic atom more, so K = 1.81 MJ/m³, to within about 0.03 from the k-points and how they are summed.", "In meV per magnetic atom, the energy along a less that along c is made of +1.36 from spin–orbit coupling in second variation with smearing, +0.00 from removing the smearing and +0.00 from the dipolar fields between the atoms (without a sample's shape). Half the change in each element's spin–orbit energy is Zr −0.07, Fe +0.03, Ni +0.01, Ir +1.30, Al +0.00. That splits what two elements cause together equally between them, and would add up to the first part if second order were exact.", "Orbital moments are means over a site's atoms, projected on orthogonalised (Löwdin) atomic orbitals, in second variation, and positive where parallel to the atom's spin.", "The dipolar part is summed over the spin density of the run without spin–orbit coupling. It leaves out each atom's field on itself, taking an atom to be all the points that lie nearest to it.", "In its projected form, r²SCAN sees the spin density only along the direction that is being tested, so a tilt of the spins away from that direction has no exchange field.", "The finest k-mesh has 1,176 points. The directions' energies are summed on it by tetrahedra, which have no smearing but converge more slowly with the k-mesh. The density, the spin and orbital moments and the elements' shares have a Gaussian smearing of 0.1 eV. The PAW data and the cutoff, of 627 eV, are the defaults of the DFT code."]}, "run_times": {"this_property": ["r²SCAN single point (16 atoms, 147 k-points, spin-polarised): 55 s on 4 vCPUs (Intel Xeon).", "NumPy and SciPy, dipolar sum over the spin density: 18 s on 4 vCPUs (Intel Xeon).", "r²SCAN single point with force-theorem magnetic anisotropy, continued from the converged state (16 atoms, 147 k-points, 1,176-point k-mesh for the non-self-consistent bands, spin-polarised): 10 min on 4 vCPUs (Intel Xeon).", "Together these used 45 vCPU-minutes."]}}